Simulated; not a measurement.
{"formula": "C13H12MnN8", "space_group": "P-1", "property": "electric field gradients and quadrupole couplings", "method": {"name": "r²SCAN+rVV10", "program": "dft", "known_error": "In our tests on 74 crystals, none a known magnet or with a U, 83 quadrupole couplings lay typically 10% from the measured ones, but small ones can be far off, and in four salts with nearly degenerate d orbitals Fe's Mössbauer splittings were mostly 1.6 to 3 times too large."}, "notes": ["The gradients are for atoms at rest. Vzz is the tensor's principal value of largest size. A coupling is the size of eQVzz/h, for the isotope's tabulated quadrupole moment Q (Stone, IAEA, INDC(NDS)-0833, 2021). A site's number counts its element's sites in the structure's order.", "The gradients are those of the magnetic state, whose order, uneven filling of the orbitals or slight distortion can give a site a gradient or an asymmetry that the structure's symmetry forbids. Where it makes a site's atoms differ, the largest is given. An NQR line leaves out the hyperfine field of that order, which would split it.", "Our tests had no ²H, and no ¹⁴N in a molecule. Where water or a CH₃, NH₃ or NH₄ group turns, a measured coupling is an average, and can be far smaller.", "The remaining notes are on the crystal's structure and ground state.", "r²SCAN makes azides too stable beside N₂. So an azide can seem stable though the real one would release energy by giving off N₂.", "Without a U, the gap in r²SCAN+rVV10 of a compound with moments on an open d shell can be several times too narrow.", "r²SCAN+rVV10 can choose the wrong magnetic order, or give one to a crystal that really has none."], "caution": "Some of these results are doubtful; see the notes after them.", "structure": {"cell": {"a": 7.169, "b": 9.888, "c": 10.037, "alpha": 99.16, "beta": 89.65, "gamma": 104.86}, "sites": [["Mn", "2i", 0.2184, 0.1215, 0.4778], ["C", "2i", -0.0653, 0.6551, 0.8633], ["C", "2i", 0.045, 0.2454, 0.2247], ["C", "2i", 0.0705, 0.8921, 0.8145], ["C", "2i", 0.0325, 0.6953, 0.9879], ["C", "2i", 0.1758, 0.4064, 0.4157], ["C", "2i", 0.175, 0.9309, 0.9373], ["C", "2i", 0.153, 0.8313, 0.0242], ["C", "2i", 0.2683, 0.4452, 0.5494], ["C", "2i", 0.3071, 0.0766, 0.9748], ["C", "2i", 0.2979, 0.5832, 0.6184], ["C", "2i", 0.3965, 0.374, 0.7274], ["C", "2i", 0.3758, 0.615, 0.7493], ["C", "2i", 0.4251, 0.5084, 0.8044], ["N", "2i", 0.0525, 0.8984, 0.4145], ["N", "2i", 0.1117, 0.8004, 0.3633], ["N", "2i", 0.136, 0.2774, 0.354], ["N", "2i", 0.1671, 0.705, 0.3138], ["N", "2i", 0.3187, 0.3421, 0.6026], ["N", "2i", 0.3791, 0.063, 0.6303], ["N", "2i", 0.4271, 0.0862, 0.33], ["N", "2i", 0.4755, 0.9881, 0.6481], ["H", "2i", 0.1581, 0.451, 0.1647], ["H", "2i", 0.0813, 0.9684, 0.7465], ["H", "2i", 0.0144, 0.6213, 0.0589], ["H", "2i", 0.1385, 0.4911, 0.3728], ["H", "2i", 0.2395, 0.1568, 0.9495], ["H", "2i", 0.2276, 0.8614, 0.1223], ["H", "2i", 0.2601, 0.663, 0.5693], ["H", "2i", 0.3454, 0.0993, 0.0825], ["H", "2i", 0.4404, 0.0856, 0.9193], ["H", "2i", 0.5118, 0.4706, 0.0943], ["H", "2i", 0.4369, 0.2885, 0.7655], ["H", "2i", 0.3983, 0.7211, 0.8056]], "relaxed_in": "r²SCAN+rVV10", "starting_structure": "a measured one from the Crystallography Open Database"}, "values": {"sites": {"Mn": {"Vzz_1e21_V_per_m2": -2.1, "asymmetry": 0.8, "Vzz_axis": "at 37° to its shortest bond (to N)", "isotope": "55Mn", "quadrupole_coupling_size_MHz": 16.8, "highest_NQR_line_MHz": 4.58}, "C1": {"Vzz_1e21_V_per_m2": 2.41, "asymmetry": 0.26}, "C2": {"Vzz_1e21_V_per_m2": -2.77, "asymmetry": 0.32}, "C3": {"Vzz_1e21_V_per_m2": 2.83, "asymmetry": 0.14}, "C4": {"Vzz_1e21_V_per_m2": 3.1, "asymmetry": 0.08}, "C5": {"Vzz_1e21_V_per_m2": 3.69, "asymmetry": 0.33}, "C6": {"Vzz_1e21_V_per_m2": 3.22, "asymmetry": 0.22}, "C7": {"Vzz_1e21_V_per_m2": 2.89, "asymmetry": 0.1}, "C8": {"Vzz_1e21_V_per_m2": 2.49, "asymmetry": 0.83}, "C9": {"Vzz_1e21_V_per_m2": 0.81, "asymmetry": 0.56}, "C10": {"Vzz_1e21_V_per_m2": 3.23, "asymmetry": 0.13}, "C11": {"Vzz_1e21_V_per_m2": 3.49, "asymmetry": 0.71}, "C12": {"Vzz_1e21_V_per_m2": 4.19, "asymmetry": 0.06}, "C13": {"Vzz_1e21_V_per_m2": 2.96, "asymmetry": 0.17}, "N1": {"Vzz_1e21_V_per_m2": 6.42, "asymmetry": 0.11, "isotope": "14N", "quadrupole_coupling_size_MHz": 3.17, "highest_NQR_line_MHz": 2.47}, "N2": {"Vzz_1e21_V_per_m2": -0.85, "asymmetry": 0.18, "isotope": "14N", "quadrupole_coupling_size_MHz": 0.419, "highest_NQR_line_MHz": 0.333}, "N3": {"Vzz_1e21_V_per_m2": -7.61, "asymmetry": 0.25, "isotope": "14N", "quadrupole_coupling_size_MHz": 3.76, "highest_NQR_line_MHz": 3.05}, "N4": {"Vzz_1e21_V_per_m2": -1.89, "asymmetry": 0.68, "isotope": "14N", "quadrupole_coupling_size_MHz": 0.932, "highest_NQR_line_MHz": 0.857}, "N5": {"Vzz_1e21_V_per_m2": -7.59, "asymmetry": 0.16, "isotope": "14N", "quadrupole_coupling_size_MHz": 3.75, "highest_NQR_line_MHz": 2.96}, "N6": {"Vzz_1e21_V_per_m2": 4.12, "asymmetry": 0.3, "isotope": "14N", "quadrupole_coupling_size_MHz": 2.04, "highest_NQR_line_MHz": 1.68}, "N7": {"Vzz_1e21_V_per_m2": 4.67, "asymmetry": 0.11, "isotope": "14N", "quadrupole_coupling_size_MHz": 2.31, "highest_NQR_line_MHz": 1.8}, "N8": {"Vzz_1e21_V_per_m2": -0.81, "asymmetry": 0.12, "isotope": "14N", "quadrupole_coupling_size_MHz": 0.4, "highest_NQR_line_MHz": 0.312}, "H1": {"Vzz_1e21_V_per_m2": 2.86, "asymmetry": 0.08, "isotope": "2H", "quadrupole_coupling_size_MHz": 0.197, "highest_NQR_line_MHz": 0.152}, "H2": {"Vzz_1e21_V_per_m2": 2.78, "asymmetry": 0.08, "isotope": "2H", "quadrupole_coupling_size_MHz": 0.192, "highest_NQR_line_MHz": 0.148}, "H3": {"Vzz_1e21_V_per_m2": 2.86, "asymmetry": 0.05, "isotope": "2H", "quadrupole_coupling_size_MHz": 0.198, "highest_NQR_line_MHz": 0.151}, "H4": {"Vzz_1e21_V_per_m2": 2.53, "asymmetry": 0.07, "isotope": "2H", "quadrupole_coupling_size_MHz": 0.175, "highest_NQR_line_MHz": 0.135}, "H5": {"Vzz_1e21_V_per_m2": 2.79, "asymmetry": 0.03, "isotope": "2H", "quadrupole_coupling_size_MHz": 0.193, "highest_NQR_line_MHz": 0.146}, "H6": {"Vzz_1e21_V_per_m2": 2.86, "asymmetry": 0.06, "isotope": "2H", "quadrupole_coupling_size_MHz": 0.198, "highest_NQR_line_MHz": 0.151}, "H7": {"Vzz_1e21_V_per_m2": 2.84, "asymmetry": 0.05, "isotope": "2H", "quadrupole_coupling_size_MHz": 0.196, "highest_NQR_line_MHz": 0.15}, "H8": {"Vzz_1e21_V_per_m2": 2.74, "asymmetry": 0.04, "isotope": "2H", "quadrupole_coupling_size_MHz": 0.189, "highest_NQR_line_MHz": 0.144}, "H9": {"Vzz_1e21_V_per_m2": 2.8, "asymmetry": 0.03, "isotope": "2H", "quadrupole_coupling_size_MHz": 0.194, "highest_NQR_line_MHz": 0.147}, "H10": {"Vzz_1e21_V_per_m2": 2.95, "asymmetry": 0.06, "isotope": "2H", "quadrupole_coupling_size_MHz": 0.204, "highest_NQR_line_MHz": 0.156}, "H11": {"Vzz_1e21_V_per_m2": 2.76, "asymmetry": 0.06, "isotope": "2H", "quadrupole_coupling_size_MHz": 0.191, "highest_NQR_line_MHz": 0.146}, "H12": {"Vzz_1e21_V_per_m2": 2.83, "asymmetry": 0.05, "isotope": "2H", "quadrupole_coupling_size_MHz": 0.196, "highest_NQR_line_MHz": 0.149}}}, "ground_state": {"method": "r²SCAN+rVV10", "program": "dft", "energy_above_hull_meV_per_atom": 265, "magnetic_order": "antiferromagnetic"}, "notes_on_the_results": {"notes": ["By Löwdin's projections, Mn's d orbitals hold 5.24 electrons, and dxy + dx²−y² − (dxz + dyz)/2 − dz² is −0.01, with z along the axis of Vzz. These counts move charge from anions to cations, so they compare only between sites with like neighbours, and to about 0.03 electron. A positive imbalance makes Vzz more positive, but uneven p orbitals, which aren't counted, often outweigh it.", "Where the asymmetry is near 1, Vzz's sign and axis say little.", "The remaining notes are on the crystal's structure and ground state.", "The crystal's relaxation moved far from the starting structure.", "Its volume ends 8% smaller than in the measured structure from which it began. The calculation leaves out thermal and zero-point expansion."]}, "run_times": {"this_property": ["r²SCAN+rVV10 single point with electric field gradients (136 atoms, 36 k-points, spin-polarised): 6.0 min on 16 vCPUs (AMD EPYC).", "r²SCAN+rVV10 single point (136 atoms, 36 k-points, spin-polarised): 7.4 min on 16 vCPUs (AMD EPYC).", "Together these used 3.6 vCPU-hours."]}}